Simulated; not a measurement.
{"formula": "Sr2Ag3In4Sn", "space_group": "P-4m2", "property": "plasma frequency and Fermi velocity", "method": {"name": "r²SCAN", "program": "The DFT code and BoltzTraP2 26.3.1", "known_error": "In our tests on 28 metals, its plasma frequencies missed the measured ones by 13% in the median and were mostly too high, most of all in the magnets Fe and FeSn, at 1.7 and 2.6 times the measured."}, "notes": ["BoltzTraP2 interpolated the bands from 528 irreducible k-points. The sums over the Fermi surface are at 300 K, without spin–orbit coupling. The plasma frequency is Drude's, unscreened. All electrons are taken to have one mean free path λ, which isn't calculated. Correlations that make electrons heavier are left out."], "values": {"plasma_frequency_eV": 4.74, "rms_fermi_velocity_1e5_m_per_s": 7.6, "resistivity_times_mean_free_path_1e-16_ohm_m2": 17.5, "lowest_plasma_frequency_eV": 3.72, "highest_plasma_frequency_eV": 5.17, "resistivity_times_mean_free_path_along_best_axis_1e-16_ohm_m2": 14.8, "resistivity_times_mean_free_path_along_worst_axis_1e-16_ohm_m2": 27.4}, "structure": {"cell": {"a": 4.591, "c": 12.351}, "sites": [["Sr", "2g", 0, 0.5, 0.2573], ["Ag", "1a", 0, 0, 0], ["Ag", "2g", 0, 0.5, 0.636], ["In", "1c", 0.5, 0.5, 0.5], ["In", "1d", 0, 0, 0.5], ["In", "2g", 0, 0.5, 0.8559], ["Sn", "1b", 0.5, 0.5, 0]], "relaxed_in": "r²SCAN", "starting_structure": "a calculated one from the Alexandria database"}, "ground_state": {"method": "r²SCAN", "program": "dft", "energy_above_hull_meV_per_atom": 35, "magnetic_order": "none"}, "notes_on_the_results": {"notes": ["The plasma frequency is 5.17 eV in the ab plane and 3.72 along c, with a root mean square of 4.74. On their own k-mesh, these sums have 0.39 states per eV and atom at the Fermi level.", "The resistivity times λ is 14.8 × 10⁻¹⁶ Ω m² in the ab plane and 27.4 along c, with a harmonic mean of 17.5."]}, "run_times": {"this_property": ["r²SCAN single point with band energies (10 atoms, 196 k-points, bands at 40 k-points): 39 s on 4 vCPUs (Intel Xeon).", "r²SCAN single point with band energies, 6 runs (10 atoms, 196 k-points): from 13 s (bands at 216 k-points) to 39 s (bands at 528 k-points) on 16 vCPUs, summing to 2.5 min.", "BoltzTraP2, band interpolation and Boltzmann transport, 4 runs (10 atoms, 6 bands): from 5 s (40 irreducible k-points) to 10 s (528 irreducible k-points) on 4 vCPUs (AMD EPYC), summing to 27 s.", "Together these used 45 vCPU-minutes."]}}